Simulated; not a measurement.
{"formula": "NdNi2Sb2", "space_group": "P4/nmm", "property": "relaxed structure and formation energy", "method": {"name": "r²SCAN", "program": "our DFT code", "known_error": "On compounds of trivalent lanthanides with 4f in the core in our tests, it missed measured volumes by 1.5% and five formation enthalpies by 0.1 eV per atom on average. Its competing phases and elements may have used one too. Put on one zero, their energies agreed within 0.13 meV per atom in nine of ten, but about one magnetic run in fifty ended in another state."}, "notes": ["A learned potential took the relaxation's first steps, and DFT finished it. No distortion of lower symmetry was looked for, except any that an order of spins or orbitals brings, so the crystal may be unstable against one.", "The values with spin–orbit coupling rest on a further run, with no atom moved. All the others leave it out. The coupling's change in the states at the Fermi level is from a coarse mesh of k-points, which in our tests left it up to 0.06 per eV per atom off.", "The hull is built from a list of measured and predicted phases of these elements, in the same method. Most of those were relaxed by a learned potential and then loosely by DFT, which in a few left the potential's cell as it was.", "The states at the Fermi level are averaged over about 0.1 eV.", "A label such as Ni1 counts that element's sites, in the structure's order.", "The formation energy is relative to double hcp Nd, ferromagnetic fcc Ni and rhombohedral Sb.", "Nd is calculated as trivalent, with its 4f electrons held in the core, so their moment and levels are left out. Its PAW file is pslibrary's, regenerated with an added f projector that was set by agreement with VASP.", "Holding 4f in the core leaves false steps in formation energy from one lanthanide to the next. The energy above the hull mostly cancels these steps. A frozen 4f shell overstates the lanthanides' contraction. In our r²SCAN tests against measured cells, insulators' volumes were typically 2% too large with Pr or Nd and 1 to 2% too small with Dy to Tm, against 0.5% too large with Y, La or Lu.", "Its values with spin–orbit coupling are our DFT code's without it, plus the changes that VASP finds in r²SCAN, since our DFT code can't add it with our PAW files that hold 4f electrons in the core."], "caution": "Some of these results are doubtful; see the notes after them.", "structure": {"origin_choice": 2, "cell": {"a": 4.454, "c": 9.955}, "sites": [["Nd", "2c", 0.25, 0.25, 0.2385], ["Ni", "2a", 0.75, 0.25, 0], ["Ni", "2c", 0.25, 0.25, 0.6228], ["Sb", "2b", 0.75, 0.25, 0.5], ["Sb", "2c", 0.25, 0.25, 0.8742]], "relaxed_in": "r²SCAN", "before_relaxation": {"source": "a calculated one from the Materials Project", "space_group": "P4/nmm", "origin_choice": 2, "cell": {"a": 4.46, "c": 9.927}, "sites": [["Nd", "2c", 0.25, 0.25, 0.2382], ["Ni", "2a", 0.75, 0.25, 0], ["Ni", "2c", 0.25, 0.25, 0.6225], ["Sb", "2b", 0.75, 0.25, 0.5], ["Sb", "2c", 0.25, 0.25, 0.8742]]}}, "values": {"formation_energy_eV_per_atom": -0.683, "energy_above_hull_meV_per_atom": 0, "band_gap_eV": 0.0, "states_at_fermi_level_per_eV_per_atom": 0.41, "unenhanced_sommerfeld_coefficient_mJ_per_K2_per_mol_of_atoms": 0.96, "density_g_per_cm3": 8.49, "volume_Å3_per_atom": 19.75, "magnetic_order_without_4f_moments": "none", "formation_energy_with_spin_orbit_eV_per_atom": -0.677, "band_gap_with_spin_orbit_eV": 0.0, "states_at_fermi_level_with_spin_orbit_per_eV_per_atom": 0.41, "dimensions_of_bonding": 3, "is_polar": false, "nearest_neighbours_Å": {"Ni–Sb": 2.5, "Nd–Ni": 3.26}, "neighbours": {"Nd": "8 Ni (4 at 3.26 and 4 at 3.44 Å) and 8 Sb (4 at 3.34 and 4 at 3.43 Å) [1 more Sb at 3.63 Å]", "Ni1": "4 Sb at 2.55 Å, 4 Ni at 3.15 Å and 4 Nd at 3.26 Å", "Ni2": "5 Sb (1 at 2.50 and 4 at 2.54 Å) and 4 Nd at 3.44 Å", "Sb1": "4 Ni at 2.54 Å, 4 Sb at 3.15 Å and 4 Nd at 3.43 Å", "Sb2": "5 Ni (1 at 2.50 and 4 at 2.55 Å) and 4 Nd at 3.34 Å [1 more Nd at 3.63 Å]"}, "lowest_mixture_of_other_formulas": [{"formula": "NdSb", "space_group": "Fm-3m", "share_of_atoms": 0.4, "formation_energy_eV_per_atom": -1.449, "structure_is_from": "the Materials Project"}, {"formula": "NiSb", "space_group": "P6_3/mmc", "share_of_atoms": 0.4, "formation_energy_eV_per_atom": -0.255, "structure_is_from": "the Materials Project"}, {"formula": "Ni", "share_of_atoms": 0.2}], "energy_above_that_mixture_meV_per_atom": -1}, "notes_on_the_results": {"notes": ["Learned potentials relaxed some other structures of this formula and put them higher, and DFT didn't calculate them, so one may still be lower. The nearest is in space group I4/mmm, and is estimated to lie about 40 meV per atom higher.", "The relaxed crystal is itself among the listed phases, one from the Materials Project, and the Materials Project or the COD lists a sample in its space group.", "No lower state came from starting with parallel spins."]}, "run_times": {"relaxation_and_ground_state": ["The learned potential PET-OMat, first guess at the structure, which DFT may not use (10 atoms): 9 s on 4 vCPUs (AMD EPYC).", "Our DFT code, r²SCAN single point, 5 runs (10 atoms): from 11 s (192 k-points, light settings) to 24 s (192 k-points, spin-polarised, light settings) on 4 vCPUs, summing to 90 s.", "Our DFT code, r²SCAN relaxation, 2 runs (10 atoms): 10 s (196 k-points, 4 steps) and 15 s (432 k-points, 5 steps) on 16 vCPUs (AMD EPYC).", "Our DFT code, r²SCAN single point with band energies (10 atoms, 256 k-points, bands at 115 k-points): 12 s on 16 vCPUs (AMD EPYC)."]}}